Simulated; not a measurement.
{"formula": "Rb6CdBr8", "space_group": "Fm-3m", "property": "relaxed structure and formation energy", "method": {"name": "r²SCAN+rVV10", "program": "dft"}, "notes": ["A learned potential took the relaxation's first steps, and DFT finished it. No distortion of lower symmetry was looked for, except any that an order of spins or orbitals brings, so the crystal may be unstable against one.", "The hull is built from a list of measured and predicted phases of these elements, in the same method. Most of those were relaxed by a learned potential and then loosely by DFT, which in a few left the potential's cell as it was.", "A label such as Br1 counts that element's sites, in the structure's order.", "The formation energy is relative to bcc Rb, hcp Cd and solid Br₂.", "Our list of phases has no other structure of this formula, so none was compared.", "The gap of a halide in r²SCAN+rVV10 is typically 25 to 35% too narrow, by our tests."], "structure": {"cell": {"a": 13.507}, "sites": [["Rb", "24d", 0, 0.25, 0.25], ["Cd", "4a", 0, 0, 0], ["Br", "8c", 0.25, 0.25, 0.25], ["Br", "24e", 0.2091, 0, 0]], "relaxed_in": "r²SCAN+rVV10", "before_relaxation": {"source": "a calculated one, made by putting other elements into a structure from the Materials Project or the Crystallography Open Database and relaxing it with the learned potential PET-OMat", "space_group": "Fm-3m", "cell": {"a": 13.803}, "sites": [["Rb", "24d", 0, 0.25, 0.25], ["Cd", "4a", 0, 0, 0], ["Br", "8c", 0.25, 0.25, 0.25], ["Br", "24e", 0.2082, 0, 0]]}}, "values": {"formation_energy_eV_per_atom": -1.782, "energy_above_hull_meV_per_atom": 37, "cohesive_energy_eV_per_atom": 2.99, "band_gap_eV": 3.94, "gap_is_direct": false, "least_direct_gap_eV": 3.96, "density_g_per_cm3": 3.41, "volume_Å3_per_atom": 41.07, "magnetic_order": "none", "dimensions_of_bonding": 3, "is_polar": false, "nearest_neighbours_Å": {"Cd–Br": 2.82, "Rb–Br": 3.38}, "neighbours": {"Rb": "6 Br (2 at 3.38 and 4 at 3.42 Å) [RbBr₆ octahedron, angles 71 to 109°]", "Cd": "6 Br at 2.82 Å [CdBr₆ octahedron]", "Br1": "6 Rb at 3.38 Å", "Br2": "1 Cd at 2.82 Å and 4 Rb at 3.42 Å"}, "lowest_mixture_of_other_formulas": [{"formula": "Rb4CdBr6", "space_group": "R-3c", "share_of_atoms": 0.733, "formation_energy_eV_per_atom": -1.758, "structure_is_from": "the Materials Project"}, {"formula": "RbBr", "space_group": "Pm-3m", "share_of_atoms": 0.267, "formation_energy_eV_per_atom": -1.985, "structure_is_from": "the Materials Project"}], "energy_above_that_mixture_meV_per_atom": 37}, "notes_on_the_results": {"notes": ["The RbBr in the mixture lies 3 meV per atom below its usual form, which is in space group Fm-3m (COD 9009737).", "No moments survive from a start with parallel spins.", "The band gap is indirect, from X to Γ. The least direct gap lies at Γ."], "on_the_method": {"known_error": "On compounds with a large volume per atom in our tests, it missed measured formation enthalpies by 0.06 eV per atom and volumes by 1.7% on average. Its competing phases and elements may have used any of our builds. Put on one zero, their energies agreed within 0.13 meV per atom in nine of ten, but about one magnetic run in fifty ended in another state."}}, "run_times": {"relaxation_and_ground_state": ["The learned potential PET-MAD, first guess at the structure, which DFT may not use (15 atoms): 11 s on 4 vCPUs (AMD EPYC).", "r²SCAN+rVV10 single point (15 atoms, 16 k-points, spin-polarised): 14 s on 4 vCPUs (AMD EPYC).", "r²SCAN+rVV10 relaxation (15 atoms, 16 k-points, 5 steps): 13 s on 4 vCPUs (AMD EPYC).", "r²SCAN+rVV10 relaxation (15 atoms, 4×4×4 k-mesh, 2 steps): 6 s on 16 vCPUs (AMD EPYC).", "r²SCAN+rVV10 single point with band energies (15 atoms, 16 k-points, bands at 22 k-points): 8 s on 16 vCPUs (AMD EPYC).", "r²SCAN+rVV10 single point with band energies (15 atoms, 16 k-points, bands at 11 k-points): 29 s on 4 vCPUs (Intel Xeon).", "Together these used 8.2 vCPU-minutes."]}}